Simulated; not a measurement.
{"formula": "KPb2Br5", "space_group": "P2_1/c", "property": "refractive index and optical absorption", "method": {"name": "r²SCAN with spin–orbit coupling, by independent particles, with the shift that would give HSE06's gap without the coupling, and without excitons, local fields or phonons", "program": "dft", "known_error": "In our tests it missed 15 measured gaps of compounds of Tl, Pb or Bi by 0.4 eV on average, mostly too low, and eight refractive indices were 4% too high."}, "notes": ["Each transition is smeared by 0.1 eV, which limits how well an onset is placed.", "In our tests on five halides of Tl or Pb, HSE06's gap with the coupling was 0.4 to 1.0 eV narrower than the measured one.", "The remaining notes are on the crystal's structure and ground state.", "Without spin–orbit coupling, the gap in r²SCAN+rVV10 of a halide of Tl or Pb is typically about 10% too narrow.", "With spin–orbit coupling a gap in r²SCAN+rVV10 is usually too narrow, so it needn't be nearer the real one than the gap without."], "caution": "The crystal's structure or ground state is in some doubt; see the notes after the results.", "structure": {"cell": {"a": 9.214, "b": 8.318, "c": 13.005, "beta": 90.01}, "sites": [["K", "4e", 0.0078, 0.0516, 0.3289], ["Pb", "4e", 0.2446, 0.5717, 0.4937], ["Pb", "4e", 0.4892, -0.0082, 0.6766], ["Br", "4e", 0.043, 0.1803, 0.083], ["Br", "4e", 0.267, 0.1548, 0.8122], ["Br", "4e", 0.2632, 0.6885, 0.7211], ["Br", "4e", 0.2749, 0.5376, 0.9981], ["Br", "4e", 0.4569, 0.1657, 0.0979]], "relaxed_in": "r²SCAN+rVV10", "starting_structure": "a calculated one from the Materials Project"}, "values": {"refractive_index_at_long_wavelengths": 2.23, "electronic_permittivity": 4.99, "refractive_index_at_589_nm": 2.37, "refractive_index_at_589_nm_by_polarisation": {"along b": 2.36, "at 44° from a": 2.37, "at 44° from c": 2.39}, "birefringence_at_long_wavelengths": 0.028, "birefringence_at_589_nm": 0.033, "abbe_number": 11, "onset_of_direct_absorption_at_1_per_μm_eV": 3.31, "onset_above_band_gap_eV": 0.06, "onset_of_direct_absorption_at_10_per_μm_eV": 3.47, "direct_absorption_at_589_nm_per_μm": 0, "efficiency_of_an_ideal_solar_cell_0.5_μm_thick_by_direct_absorption_percent": 2.1}, "measured": ["The measured optical gap is about 3.46 eV, at an unstated temperature, taken here to be of the form with space group P2_1/c (quoted by Vu et al., RSC Advances, 2020).", "A measured optical gap includes the effect of vibrations, which usually narrow it, by as much as 1 eV in the widest gaps. The exciton's binding lowers it too, and only some calculations include that. It can lie above a calculated one where the gap is indirect or forbidden, or where it is read from a Tauc plot, which depends on the kind of transition that is assumed.", "Measured: refractive index 2.247 (monoclinic, at 630 nm, greatest principal value).", "Measured: refractive index 2.191 (monoclinic, at 630 nm, middle principal value)."], "ground_state": {"method": "r²SCAN+rVV10", "program": "dft", "energy_above_hull_meV_per_atom": 0, "magnetic_order": "none"}, "notes_on_the_results": {"notes": ["Every transition is moved up by 0.42 eV, which without the coupling would make the least direct gap 4.06 eV, as in HSE06. The coupling narrows r²SCAN's least direct gap by 0.75 eV, to 2.90 eV, which the shift makes 3.31 eV. It narrows r²SCAN's band gap by 0.65 eV, and the same change turns the 3.90 eV in HSE06 into 3.25 eV.", "Up to 10 eV, the mean ε₂, smoothed by 0.1 eV, has peaks of 6.9 at 4.4 eV and 7.3 at 6.2 eV.", "Without the coupling, by the same functional and shift, absorption would reach 1 per μm at 4.06 eV, which is 0.16 eV above its band gap of 3.90 eV; the index at 589 nm would be 2.28; the Abbe number would be 15.9; a film's efficiency would be 0.0%.", "The remaining notes are on the crystal's structure and ground state.", "Learned potentials relaxed some other structures of this formula and put them higher, and DFT didn't calculate them, so one may still be lower.", "The ground state's band edges weren't searched for again with spin–orbit coupling, so its gap with that may be too wide."]}, "run_times": {"this_property": ["r²SCAN single point (32 atoms, 12 k-points): 25 s on 4 vCPUs (Intel Xeon).", "r²SCAN single point (32 atoms, 36 k-points): 16 s on 16 vCPUs (Intel Xeon).", "r²SCAN single point with band energies, 5 runs (32 atoms, 12 k-points): from 14 s (bands at 15 k-points) to 42 s (bands at 44 k-points) on 16 vCPUs (AMD EPYC), summing to 2.0 min.", "HSE06 single point with band energies (32 atoms, 8 k-points, bands at 8 k-points): 46 s on 32 vCPUs (AMD EPYC).", "r²SCAN+SOC single point with band energies (32 atoms, 12 k-points, with a search for the band edges over many further k-points): 36 s on 16 vCPUs (AMD EPYC).", "r²SCAN+SOC single point with independent-particle optics (32 atoms, 18 k-points, 144-point k-mesh for the optics, 634 bands): 13 min on 16 vCPUs (AMD EPYC).", "r²SCAN single point with independent-particle optics, 2 runs (32 atoms, 18 k-points, 317 bands): 86 s (k·p interpolation between the k-points) and 2.1 min (144-point k-mesh for the optics) on 16 vCPUs (AMD EPYC).", "Together these used 5.6 vCPU-hours."]}}